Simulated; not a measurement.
{"material": "amorphous Si₆₂B₃₂Sr₆ oxide", "family": "silicate glasses and oxynitrides", "design": {"base": "Si", "second": "B", "second_percent": 32, "third": "Sr", "third_percent": 6, "fourth": null, "fourth_percent": 0, "nitrogen": 0}, "nominal_atomic_percent": {"B": 11.51, "O": 64.03, "Si": 22.3, "Sr": 2.16}, "method": "One cell of this glass, which learned potentials quenched from the melt and DFT then relaxed. One cell's values scatter about the glass's. Springs kept the hot anions from pairing. So fast a quench leaves more disorder than a real glass has, and the composition may really crystallise or unmix. VASP then calculated the cells in r²SCAN+rVV10 at one k-point, without spin. A cell counts as relaxed if no force is over 0.15 eV/Å. A learned potential proposes how the ions follow a strain or a field, and directions in which it slides are pinned. That can leave one cell's modulus a fifth too high. The moduli are Voigt's averages, an upper bound. Neighbours are counted within 1.32 times the cation's usual distance to its three nearest anions, and their means are over the cations. The mean bond length averages each kind of bond's median. The formation energy is from the elements' crystals and molecules, whose runs had their own cutoff and k-meshes, with no correction. The electrons' responses are plain r²SCAN's. The spectrum is of independent electrons on a finer mesh, with the empty bands raised by HSE06's shift. Tauc's line is fitted where α is 30,000 to 200,000 per cm, and no gap is given where it ends well below the cells' lowest transitions. The index is at 633 nm, from ε∞ in a finite field, with that spectrum's dispersion.", "check_against_measurements": {"summary": "Against measurements on dense films and bulk glasses of oxides and oxynitrides, this method's mean error, and its root-mean-square error in a change, were: density 1% low and 5% (45 cases); Young's modulus 18% low and 21% (29 cases); index 1% high and 3% (34 cases); dielectric constant κ 3% low and 37% (76 cases); Tauc gap 13% low and 23% (31 cases, and 1 with no value). Over amorphous materials of all sorts, they were 1% high and 2% for 50 bond lengths, and 1% high and 13% for 53 coordination numbers. No formation energy or thermal conductivity was compared.", "properties": {"density": {"bar": "met", "least_change_taken_as_resolved": "12%"}, "Young's modulus": {"bar": "missed, with an error in a change of 21% (23% among films), against a bar of 11% and 64% for predicting no change", "least_change_taken_as_resolved": "26%"}, "refractive index": {"bar": "missed, with an error in a change of 4.1% among films, against a bar of 3.5% and 19% for predicting no change", "least_change_taken_as_resolved": "7%"}, "dielectric constant κ": {"bar": "missed, with an error in a change of 37% (45% among films), against a bar of 15% and 90% for predicting no change", "least_change_taken_as_resolved": "57%"}, "Tauc gap": {"bar": "missed, with an error in a change of 23%, against a bar of 9% and 39% for predicting no change", "least_change_taken_as_resolved": "26%"}, "mean bond length": {"bar": "missed, with an error in a change of 2.7% among films, against a bar of 2% and 22% for predicting no change", "least_change_taken_as_resolved": "4%"}, "mean coordination number": {"bar": "missed, with an error in a change of 13% (15% among films), against a bar of 10% and 69% for predicting no change", "least_change_taken_as_resolved": "17%"}}}, "atoms_in_the_cell": {"B": 12, "O": 66, "Si": 23, "Sr": 2}, "density_g_per_cm3": 2.147, "youngs_modulus_gpa": 40.083, "mean_coordination": 3.838, "mean_bond_length_angstrom": 1.658, "formation_energy_ev_per_atom": -2.833, "bulk_modulus_gpa": 26.636, "shear_modulus_gpa": 16.044, "failures": [], "structure_from_the_learned_potential": {"cubic_cell_side_angstrom": 11.548, "positions_angstrom": {"B": [[6.026, 6.223, 5.182], [1.399, 3.249, 2.908], [2.229, 5.823, 2.925], [1.143, 10.094, 2.175], [6.153, 8.143, 9.123], [9.698, 8.253, 4.785], [8.405, 9.628, 0.209], [4.064, 1.715, 10.697], [0.685, 3.464, 8.068], [7.862, 2.937, 0.717], [7.619, 2.39, 2.893], [10.464, 1.551, 7.567]], "O": [[0.08, 9.729, 1.266], [4.661, 3.725, 7.431], [2.194, 8.532, 5.653], [1.64, 8.005, 8.368], [6.902, 3.917, 0.571], [11.394, 2.54, 7.532], [7.247, 3.753, 6.533], [0.459, 4.792, 7.89], [10.783, 0.217, 7.436], [8.297, 0.225, 9.433], [7.247, 8.553, 8.565], [4.946, 8.913, 9.132], [2.669, 5.376, 6.483], [5.335, 7.825, 1.856], [7.335, 0.001, 7.018], [2.881, 1.313, 6.915], [4.463, 0.904, 2.762], [4.704, 5.022, 11.146], [1.205, 0.645, 8.874], [5.618, 1.755, 6.039], [8.062, 2.039, 11.287], [10.534, 5.337, 3.129], [10.655, 7.256, 1.39], [3.335, 1.385, 0.282], [10.53, 7.808, 3.924], [0.456, 4.665, 5.278], [5.164, 2.482, 10.779], [2.14, 2.194, 2.448], [8.902, 8.707, 5.603], [1.087, 9.519, 3.444], [9.577, 9.036, 11.304], [6.066, 6.901, 9.8], [3.665, 7.361, 10.82], [1.949, 4.497, 2.802], [0.432, 7.97, 10.833], [2.119, 10.5, 7.416], [0.133, 3.011, 3.42], [5.561, 7.184, 4.353], [1.224, 6.763, 2.95], [0.192, 10.018, 9.344], [6.04, 10.374, 2.227], [9.471, 3.963, 5.003], [6.147, 11.258, 4.585], [3.634, 1.296, 9.479], [4.825, 9.678, 0.068], [1.883, 3.117, 8.642], [4.5, 3.282, 1.612], [0.397, 6.945, 6.429], [8.295, 10.98, 0.294], [2.537, 9.599, 10.306], [11.537, 9.522, 6.941], [8.484, 2.905, 1.958], [2.802, 10.979, 4.932], [5.295, 5.919, 6.305], [9.15, 1.896, 7.624], [7.275, 3.049, 4.027], [7.36, 8.83, 0.562], [4.711, 10.951, 6.761], [7.048, 1.193, 2.589], [7.232, 5.62, 4.835], [10.434, 0.887, 10.962], [3.673, 8.865, 3.558], [6.631, 2.133, 8.403], [3.523, 6.23, 3.005], [2.048, 10.937, 1.786], [3.949, 5.846, 8.692]], "Si": [[1.11, 8.35, 6.841], [11.163, 6.768, 2.818], [4.624, 6.251, 10.111], [10.879, 4.201, 4.226], [10.954, 8.519, 0.431], [2.429, 1.6, 8.449], [4.494, 7.526, 3.2], [7.845, 4.129, 5.085], [5.895, 9.184, 1.175], [7.841, 1.096, 8.162], [2.424, 9.495, 4.357], [5.884, 0.172, 3.057], [8.896, 0.668, 10.946], [3.621, 1.918, 1.838], [5.336, 3.72, 0.274], [1.037, 5.473, 6.541], [6.0, 2.901, 7.111], [5.972, 0.178, 6.103], [1.233, 8.806, 9.71], [4.127, 5.253, 7.215], [3.158, 11.309, 6.472], [0.565, 10.886, 7.959], [4.016, 8.914, 10.449]], "Sr": [[9.078, 9.605, 7.874], [1.051, 0.221, 11.368]]}}, "structure_relaxed_by_dft": {"cubic_cell_side_angstrom": 11.579, "positions_angstrom": {"B": [[6.048, 6.236, 5.207], [1.412, 3.279, 2.938], [2.269, 5.845, 2.987], [1.185, 10.141, 2.145], [6.183, 8.21, 9.154], [9.72, 8.286, 4.798], [8.437, 9.634, 0.217], [4.055, 1.731, 10.706], [0.672, 3.486, 8.128], [7.894, 2.9, 0.72], [7.634, 2.389, 2.904], [10.461, 1.558, 7.635]], "O": [[0.128, 9.754, 1.23], [4.655, 3.72, 7.406], [2.187, 8.559, 5.647], [1.641, 8.033, 8.366], [6.913, 3.861, 0.576], [11.346, 2.585, 7.669], [7.256, 3.725, 6.546], [0.471, 4.824, 7.944], [10.811, 0.232, 7.442], [8.255, 0.187, 9.453], [7.286, 8.631, 8.614], [4.963, 8.971, 9.157], [2.677, 5.41, 6.528], [5.358, 7.855, 1.87], [7.325, 11.569, 7.014], [2.875, 1.316, 6.917], [4.45, 0.894, 2.758], [4.767, 5.076, 11.212], [1.202, 0.642, 8.867], [5.609, 1.741, 6.037], [8.12, 2.011, 11.316], [10.585, 5.403, 3.224], [10.77, 7.273, 1.422], [3.339, 1.381, 0.266], [10.582, 7.894, 3.94], [0.459, 4.645, 5.353], [5.133, 2.533, 10.77], [2.137, 2.228, 2.437], [8.896, 8.699, 5.61], [1.128, 9.555, 3.413], [9.609, 9.014, 11.384], [6.084, 6.964, 9.828], [3.674, 7.389, 10.821], [1.988, 4.519, 2.887], [0.438, 7.988, 10.838], [2.108, 10.527, 7.411], [0.14, 3.054, 3.442], [5.598, 7.211, 4.378], [1.262, 6.788, 3.031], [0.19, 10.041, 9.342], [6.058, 10.408, 2.215], [9.497, 3.964, 5.032], [6.133, 11.274, 4.579], [3.623, 1.287, 9.493], [4.815, 9.692, 0.075], [1.887, 3.116, 8.66], [4.5, 3.268, 1.597], [0.396, 6.961, 6.438], [8.354, 10.991, 0.292], [2.536, 9.626, 10.308], [11.557, 9.548, 6.936], [8.514, 2.881, 1.966], [2.803, 11.012, 4.934], [5.304, 5.937, 6.325], [9.131, 1.864, 7.672], [7.306, 3.056, 4.038], [7.363, 8.86, 0.547], [4.702, 10.97, 6.772], [7.029, 1.208, 2.6], [7.246, 5.615, 4.865], [10.464, 0.832, 10.867], [3.714, 8.897, 3.587], [6.599, 2.106, 8.412], [3.564, 6.259, 3.035], [2.074, 11.003, 1.758], [4.007, 5.826, 8.729]], "Si": [[1.105, 8.374, 6.836], [11.234, 6.818, 2.877], [4.658, 6.274, 10.145], [10.917, 4.222, 4.281], [11.015, 8.529, 0.434], [2.43, 1.6, 8.456], [4.533, 7.555, 3.226], [7.87, 4.127, 5.108], [5.901, 9.211, 1.172], [7.815, 1.07, 8.184], [2.445, 9.523, 4.356], [5.875, 0.17, 3.051], [8.921, 0.634, 10.936], [3.608, 1.907, 1.828], [5.345, 3.731, 0.275], [1.044, 5.492, 6.588], [5.995, 2.887, 7.111], [5.96, 0.161, 6.1], [1.231, 8.829, 9.712], [4.144, 5.261, 7.234], [3.15, 11.341, 6.477], [0.553, 10.917, 7.956], [4.018, 8.949, 10.465]], "Sr": [[9.106, 9.656, 7.851], [1.056, 0.208, 11.348]]}}, "run_times": ["melt and quench on the learned potential PET-MAD-S 1.6 (with VASP's single points, to correct its pressure), 6 runs (103 to 105 atoms): 6,170 to 10,568 s each on 4 vCPUs (AMD EPYC).", "r²SCAN+rVV10 relaxation in VASP, 6 runs (103 to 105 atoms): 474 to 2,387 s each on 16 vCPUs (AMD EPYC, Intel Xeon).", "r²SCAN response to a field in VASP, 4 runs (103 atoms): 1,513 to 2,210 s each on 16 vCPUs (AMD EPYC).", "r²SCAN response to a field in VASP (again, by damped steps, as the Born charges had missed their sum rule), 2 runs (103 atoms): 937 to 1,773 s each on 16 vCPUs (AMD EPYC, Intel Xeon).", "r²SCAN+rVV10 force constants in VASP, 4 runs (103 atoms): 693 to 1,012 s each on 16 vCPUs (AMD EPYC).", "r²SCAN+rVV10 elastic constants in VASP, 6 runs (103 to 105 atoms): 956 to 1,735 s each on 16 vCPUs (AMD EPYC, Intel Xeon).", "HSE06 levels in VASP, 4 runs (103 atoms): 143 to 251 s each on 16 vCPUs (AMD EPYC, Intel Xeon).", "r²SCAN optical spectrum in VASP, 4 runs (103 atoms): 597 to 1,198 s each on 16 vCPUs (AMD EPYC, Intel Xeon)."]}